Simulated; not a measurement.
{"formula": "NiP3O9", "space_group": "P-1", "property": "relaxed structure and formation energy", "method": {"name": "r²SCAN+U (U = 2.4 eV on Ni)", "program": "dft", "known_error": "On oxides and halides with a U in our tests, it missed measured formation enthalpies by 0.03 eV per atom and volumes by 1% on average. Its competing phases and elements may have used any of our builds. Put on one zero, their energies agreed within 0.13 meV per atom in nine of ten, but about one magnetic run in fifty ended in another state."}, "notes": ["A learned potential took the relaxation's first steps, and DFT finished it. No distortion of lower symmetry was looked for, except any that an order of spins or orbitals brings, so the crystal may be unstable against one.", "The hull is built from a list of measured and predicted phases of these elements, in the same method. Most of those were relaxed by a learned potential and then loosely by DFT, which in a few left the potential's cell as it was.", "The energies of the metals with a U, and of O₂, F₂ and Cl₂, each have a shift that is fitted to measured formation enthalpies.", "A label such as P1 counts that element's sites, in the structure's order.", "The formation energy is relative to Ni's fitted energy, black P (measured enthalpies usually start from red P or else from white P, which lies higher) and O₂'s fitted energy.", "Its gap is called direct or indirect in the zone of the magnetic cell, which is twice as large as the crystal's primitive cell and folds its bands.", "In our tests on oxides, the gap in r²SCAN with a U missed measured ones by 0.5 eV on average, and was about as often too wide as too narrow.", "r²SCAN+U can choose the wrong magnetic order, or give one to a crystal that really has none."], "values": {"formation_energy_eV_per_atom": -2.04, "energy_above_hull_meV_per_atom": 99, "band_gap_eV": 0.63, "gap_is_direct": false, "least_direct_gap_eV": 0.64, "density_g_per_cm3": 3.09, "volume_Å3_per_atom": 12.22, "magnetic_order": "antiferromagnetic", "kind_of_order_is_decided_in_this_method": true, "net_moment_μB_per_formula_unit": 0.0, "dimensions_of_bonding": 3, "is_polar": false, "nearest_neighbours_Å": {"P–O": 1.46, "Ni–O": 1.99}, "neighbours": {"Ni": "6 O at 1.99 to 2.13 Å [NiO₆ octahedron, angles 80 to 101°]", "P1, P2 and P3": "4 O at 1.46 to 1.62 Å", "O1, O2, O4 and O9": "1 P at 1.46 to 1.49 Å and 1 Ni at 1.99 to 2.04 Å (P–O–Ni 133 to 166°)", "O3": "1 P at 1.51 Å and 2 Ni at 2.11 and 2.13 Å", "O5, O6 and O7": "2 P at 1.56 to 1.62 Å (132 to 142° apart)", "O8": "1 P at 1.52 Å"}, "shortest_distances_of_other_pairs_Å": {"Ni–Ni": 3.24}, "lowest_mixture_of_other_formulas": [{"formula": "NiP4O11", "space_group": "P2_1/c", "share_of_atoms": 0.615, "formation_energy_eV_per_atom": -2.228, "structure_is_from": "the Materials Project"}, {"formula": "NiP2O6", "space_group": "C2/c", "share_of_atoms": 0.346, "formation_energy_eV_per_atom": -2.218, "structure_is_from": "our own calculations"}, {"formula": "O2", "share_of_atoms": 0.038}], "energy_above_that_mixture_meV_per_atom": 99}, "structure": {"cell": {"a": 6.522, "b": 6.855, "c": 7.343, "alpha": 103.1, "beta": 93.01, "gamma": 94.6}, "sites": [["Ni", "2i", 0.1472, 0.093, 0.3631], ["P", "2i", 0.142, 0.2191, 0.9616], ["P", "2i", 0.3164, 0.475, 0.7299], ["P", "2i", 0.3378, 0.9064, 0.7079], ["O", "2i", 0.0538, 0.8468, 0.1566], ["O", "2i", 0.1411, 0.2633, 0.1687], ["O", "2i", 0.1631, 0.9185, 0.5692], ["O", "2i", 0.1915, 0.3533, 0.5595], ["O", "2i", 0.2467, 0.4243, 0.917], ["O", "2i", 0.2864, 0.7036, 0.7782], ["O", "2i", 0.3155, 0.0678, 0.8982], ["O", "2i", 0.4626, 0.5665, 0.3063], ["O", "2i", 0.4486, 0.0779, 0.3431]], "relaxed_in": "r²SCAN+U (U = 2.4 eV on Ni)", "before_relaxation": {"source": "a calculated one from the Alexandria database", "space_group": "P-1", "cell": {"a": 6.605, "b": 6.936, "c": 7.507, "alpha": 102.9, "beta": 93.45, "gamma": 96.58}, "sites": [["Ni", "2i", 0.1528, 0.0922, 0.3621], ["P", "2i", 0.1547, 0.2205, 0.956], ["P", "2i", 0.3242, 0.4816, 0.7263], ["P", "2i", 0.3345, 0.9073, 0.7053], ["O", "2i", 0.0484, 0.8494, 0.1524], ["O", "2i", 0.158, 0.2638, 0.1624], ["O", "2i", 0.1591, 0.9204, 0.5696], ["O", "2i", 0.1975, 0.351, 0.5615], ["O", "2i", 0.258, 0.4256, 0.9122], ["O", "2i", 0.2745, 0.7043, 0.7737], ["O", "2i", 0.3207, 0.0697, 0.894], ["O", "2i", 0.4507, 0.5322, 0.2993], ["O", "2i", 0.4529, 0.0758, 0.3441]]}}, "notes_on_the_results": {"notes": ["Through its 6 O, Ni shares an edge with 1 Ni, and corners with 6 P. Through its 4 O, P1 shares corners with 2 Ni and 2 P (P–O–P 132°). Through its 4 O, P2 shares corners with 1 Ni and 2 P (P–O–P 132 to 142°). Through its 4 O, P3 shares corners with 3 Ni and 2 P (P–O–P 132 to 142°).", "Another structure of this formula, one from the Materials Project in space group P1, lies 37 meV per atom below the crystal. That structure has a formation energy of −2.077 eV per atom and 15.1 Å³ per atom, and is listed with 13 atoms in its primitive cell. On its own mesh of k-points, that structure's gap is 0.4 eV in r²SCAN+U (a full calculation may find another magnetic order, and a gap that differs by about 1 eV).", "Occupations of the d shells' natural orbitals, out of 1 for each spin, with U = 2.4 eV on Ni: Ni, majority 1.00 × 3, 0.99 × 2 and minority 1.00 × 2, 0.94, 0.12, 0.11."]}, "run_times": {"relaxation_and_ground_state": ["The learned potential PET-OMat, first guess at the structure, which DFT may not use (26 atoms): 12 s on 4 vCPUs (Intel Xeon).", "r²SCAN+U single point, 23 runs: from 9 s (26 atoms, 36 k-points, spin-polarised) to 41 s (52 atoms, 80 k-points, spin-polarised) on 16 vCPUs, summing to 8.2 min.", "r²SCAN+U search for the lowest filling of the orbitals (26 atoms, 8 k-points, spin-polarised, light settings): 2.3 min on 4 vCPUs (Intel Xeon).", "r²SCAN+U relaxation, 3 runs (26 atoms): from 21 s (64 k-points, 11 steps) to 60 s (64 k-points, spin-polarised, 13 steps) on 16 vCPUs, summing to 1.9 min.", "r²SCAN+U single point with band energies, 2 runs (52 atoms, 80 k-points, spin-polarised): 59 s (bands at 38 k-points) and 1.7 min (bands at 155 k-points) on 16 vCPUs (AMD EPYC).", "Together these used 3.6 vCPU-hours."]}}